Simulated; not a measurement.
{"formula": "Ni2Cu3Al3", "space_group": "P-1", "property": "Bader charges", "method": {"name": "r²SCAN, with Bader's analysis of the density", "program": "our DFT code", "known_error": "In our tests on over 100 crystals, our DFT code's and VASP's mean charges of an element differed by 0.01 e in the median, and by about 0.3 e at most, in perchlorates, where our DFT code's match a calculation with all the electrons."}, "notes": ["Sites are numbered by element in the order of the structure's list, and are given only where an element's atoms differ by 0.05 e or more.", "A Bader charge is not an oxidation state: in a salt it's usually smaller, and in an alloy it also counts how the atoms share the space.", "Our own script averages the atoms' charges, and gives any maximum of the density on a bond between two like atoms of a non-metal or metalloid to those atoms.", "Electrons between the atoms, as in an electride, count as an atom's unless the density has a maximum there."], "values": {"mean_charges_e": {"Ni": -1.45, "Cu": -0.78, "Al": 1.74}, "charges_of_unlike_sites_e": {"Ni1": -1.31, "Ni2": -1.59, "Cu1": -1.19, "Cu2": -0.18, "Cu3": -0.95, "Al1": 1.69, "Al2": 1.78, "Al3": 1.75}, "mean_basin_volumes_Å3": {"Ni": 16.4, "Cu": 14.6, "Al": 6.5}}, "structure": {"cell": {"a": 5.018, "b": 6.38, "c": 6.569, "alpha": 79.26, "beta": 72.87, "gamma": 74.42}, "sites": [["Ni", "2i", 0.1416, 0.4364, 0.1941], ["Ni", "2i", 0.3571, 0.2974, 0.5748], ["Cu", "2i", 0.1064, 0.9556, 0.6836], ["Cu", "2i", 0.36, 0.5743, 0.8019], ["Cu", "2i", 0.3798, 0.7976, 0.0724], ["Al", "2i", 0.1146, 0.208, 0.9443], ["Al", "2i", 0.1493, 0.6678, 0.4516], ["Al", "2i", 0.3887, 0.0709, 0.3086]], "relaxed_in": "r²SCAN", "starting_structure": "a calculated one from the Alexandria database"}, "ground_state": {"method": "r²SCAN", "program": "our DFT code", "energy_above_hull_meV_per_atom": 73, "magnetic_order": "none"}, "run_times": {"this_property": ["Our DFT code, r²SCAN single point with Bader charges (16 atoms, 480 k-points): 71 s on 16 vCPUs (Intel Xeon)."]}}